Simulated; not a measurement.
{"formula": "Sc3AuO", "space_group": "I4/mcm", "property": "plasma frequency and Fermi velocity", "method": {"name": "r²SCAN", "program": "The DFT code and BoltzTraP2 26.3.1", "known_error": "In our tests on 28 metals, its plasma frequencies missed the measured ones by 13% in the median and were mostly too high, most of all in the magnets Fe and FeSn, at 1.7 and 2.6 times the measured."}, "notes": ["BoltzTraP2 interpolated the bands from 126 irreducible k-points. The sums over the Fermi surface are at 300 K, without spin–orbit coupling. The plasma frequency is Drude's, unscreened. All electrons are taken to have one mean free path λ, which isn't calculated. Correlations that make electrons heavier are left out."], "structure": {"cell": {"a": 6.121, "c": 8.853}, "sites": [["Sc", "4a", 0, 0, 0.25], ["Sc", "8h", 0.1991, 0.6991, 0], ["Au", "4b", 0, 0.5, 0.25], ["O", "4c", 0, 0, 0]], "relaxed_in": "r²SCAN", "starting_structure": "a calculated one from the Open Quantum Materials Database"}, "values": {"plasma_frequency_eV": 2.17, "rms_fermi_velocity_1e5_m_per_s": 3.51, "resistivity_times_mean_free_path_1e-16_ohm_m2": 37.5, "lowest_plasma_frequency_eV": 2.01, "highest_plasma_frequency_eV": 2.46, "resistivity_times_mean_free_path_along_best_axis_1e-16_ohm_m2": 31.2, "resistivity_times_mean_free_path_along_worst_axis_1e-16_ohm_m2": 41.7}, "ground_state": {"method": "r²SCAN", "program": "dft", "energy_above_hull_meV_per_atom": 0, "magnetic_order": "none"}, "notes_on_the_results": {"notes": ["The plasma frequency is 2.01 eV in the ab plane and 2.46 along c, with a root mean square of 2.17. On their own k-mesh, these sums have 0.24 states per eV and atom at the Fermi level.", "The resistivity times λ is 41.7 × 10⁻¹⁶ Ω m² in the ab plane and 31.2 along c, with a harmonic mean of 37.5."]}, "run_times": {"this_property": ["r²SCAN single point with band energies (10 atoms, 7×7×7 k-mesh, bands at 50 k-points): 17 s on 4 vCPUs (AMD EPYC).", "r²SCAN single point with band energies, 2 runs (10 atoms, 7×7×7 k-mesh): 9 s (bands at 126 k-points) and 20 s (bands at 320 k-points) on 16 vCPUs (AMD EPYC).", "BoltzTraP2, band interpolation and Boltzmann transport, 2 runs (10 atoms, 6 bands): 6 s (50 irreducible k-points) and 6 s (126 irreducible k-points) on 4 vCPUs (Intel Xeon).", "Together these used 9.7 vCPU-minutes."]}}